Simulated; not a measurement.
{"formula": "Na2MnSn2S6", "space_group": "C2/m", "property": "refractive index and optical absorption", "method": {"name": "r²SCAN by independent particles, moved to HSE06's gap, without excitons, local fields, phonons or spin–orbit coupling", "program": "dft", "known_error": "We have no test on magnets, and in our tests on 54 other crystals with direct gaps over 1.2 eV, it missed the refractive index measured below the gap by 3% on average."}, "notes": ["In a magnet one shift for all transitions is crude, and those within an ion's own shell, which colour many such crystals, are missing.", "The onsets share the error of HSE06's gap. In our tests on eight chalcogenides of divalent manganese, HSE06 missed the measured gap by 0.3 eV on average, and was about 1 eV too narrow in the one oxide.", "The remaining notes are on the crystal's structure and ground state.", "r²SCAN can choose the wrong magnetic order, or give one to a crystal that really has none."], "caution": "Some of these results are doubtful; see the notes after them.", "values": {"refractive_index_at_long_wavelengths": 2.36, "electronic_permittivity": 5.58, "refractive_index_at_589_nm": 2.53, "refractive_index_at_589_nm_by_polarisation": {"perpendicular to the ab plane": 2.32, "at 45° from b": 2.61, "at 45° from a": 2.64}, "birefringence_at_long_wavelengths": 0.208, "birefringence_at_589_nm": 0.316, "abbe_number": null, "onset_of_direct_absorption_at_1_per_μm_eV": 1.99, "onset_above_band_gap_eV": 0.18, "onset_of_direct_absorption_at_10_per_μm_eV": 3.78, "direct_absorption_at_589_nm_per_μm": 1.8, "efficiency_of_an_ideal_solar_cell_0.5_μm_thick_by_direct_absorption_percent": 19.1}, "structure": {"cell": {"a": 6.448, "b": 11.168, "c": 7.104, "beta": 107.74}, "sites": [["Na", "4g", 0, 0.1646, 0], ["Mn", "2c", 0, 0, 0.5], ["Sn", "4h", 0, 0.332, 0.5], ["S", "4i", 0.2668, 0, 0.2925], ["S", "8j", 0.2395, 0.171, 0.7141]], "relaxed_in": "r²SCAN", "starting_structure": "a calculated one from the Alexandria database"}, "ground_state": {"method": "r²SCAN", "program": "dft", "energy_above_hull_meV_per_atom": 0, "magnetic_order": "antiferromagnetic"}, "notes_on_the_results": {"notes": ["Every transition is moved up by 0.87 eV, which makes the least direct gap 1.88 eV, as in HSE06. The band gap in HSE06 is 1.81 eV, and without phonons nothing is absorbed between the two.", "The transition across r²SCAN's least direct gap is forbidden or nearly so: its Kane energy 2|p|²/m is under 0.01 eV. The first transition at that point whose mean Kane energy is 1 eV or more lies 2.11 eV higher.", "Some polarisation reaches 1 per μm at 1.94 eV, and at 3.52 eV all of them do, a spread of 1.58 eV. The first polarisation lies at 4° from b and the last nearly perpendicular to the ab plane, 89° apart.", "Up to 9 eV, the mean ε₂, smoothed by 0.1 eV, has peaks of 0.56 at 2.6 eV, 4.8 at 4.7 eV and 11 at 7.2 eV.", "Light of 589 nm lies above the direct gap, so the index there is the real part of a complex one, which we haven't tested and which can change fast with the wavelength. The mean index rises by 0.0144 from 656 to 486 nm, for an Abbe number of 105.6, which doesn't count, since the crystal absorbs at or near those wavelengths.", "Sunlight (AM1.5G) offers 19.4 mA/cm² above the band gap of 1.81 eV, of which a film 500 nm thick on a mirror, with no reflection at its front, absorbs 13.9 by direct transitions. With only the radiative loss of a perfect absorber with that gap, a film's efficiency would be 19.1%.", "The remaining notes are on the crystal's structure and ground state.", "Without a U, the gap in r²SCAN of a compound with moments on an open d shell can be several times too narrow."]}, "run_times": {"this_property": ["HSE06 single point with band energies (22 atoms, 18 k-points, bands at 9 k-points, spin-polarised): 1.7 min on 16 vCPUs (Intel Xeon).", "r²SCAN single point with independent-particle optics (22 atoms, 90 k-points, 199 bands, k·p interpolation between the k-points, spin-polarised): 2.1 min on 16 vCPUs (Intel Xeon).", "r²SCAN single point with independent-particle optics (22 atoms, 90 k-points, 1 k-point for the optics, 42 empty bands, spin-polarised): 54 s on 16 vCPUs (Intel Xeon).", "Together these used 76 vCPU-minutes."]}}